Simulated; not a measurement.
{"formula": "ZnRh2O4", "space_group": "Fd-3m", "property": "band gap", "method": {"name": "HSE06, without phonons or spin–orbit coupling, but for the values that name the coupling", "program": "dft", "known_error": "In our tests on 13 compounds of Ru, Rh or Os without moments, to which it gave under 2.3 eV, HSE06's gap was always wider than the measured one, by 0.35 eV on average."}, "notes": ["If this gap lies between the filled and the empty d levels of Rh, excitations within that shell can absorb light far below it.", "HSE06's band edges were sought on its k-mesh, at points where the ground state's bands lie at or near their edges, and where its own levels pointed to a narrower gap. So a place that symmetry doesn't fix is usually taken from those bands, and is only rough.", "Coordinates of k are in the reciprocal axes of the conventional cell."], "structure": {"origin_choice": 2, "cell": {"a": 8.52}, "sites": [["Zn", "8a", 0.125, 0.125, 0.125], ["Rh", "16d", 0.5, 0.5, 0.5], ["O", "32e", 0.2599, 0.2599, 0.2599]], "relaxed_in": "r²SCAN", "starting_structure": "a measured one from the Crystallography Open Database"}, "values": {"band_gap_eV": 2.9, "gap_type": "direct", "valence_top_at": "near k = (0.95, 0, 0)", "conduction_bottom_at": "near k = (0.95, 0, 0)", "least_direct_gap_eV": 2.9, "band_gap_with_spin_orbit_eV": 2.91}, "measured": ["Measured: band gap 2.1 eV (normal spinel, approximate value, ligand-field gap).", "Measured: band gap 2.2 eV (spinel, approximate value).", "Measured: band gap 2.2 eV (spinel, approximate).", "Measured: optical gap 2.1 eV (absorption onset, p-type)."], "ground_state": {"method": "r²SCAN", "program": "dft", "energy_above_hull_meV_per_atom": 0, "band_gap_eV": 1.38, "magnetic_order": "none"}, "notes_on_the_results": {"notes": ["The gap with spin–orbit coupling is HSE06's, plus the 0.01 eV that the coupling adds to the gap in r²SCAN on this structure."]}, "run_times": {"this_property": ["HSE06 single point with band energies (14 atoms, 5×5×5 k-mesh, bands at 3 k-points): 65 s on 16 vCPUs (Intel Xeon).", "r²SCAN+SOC single point with band energies (14 atoms, 4×4×4 k-mesh, with a search for the band edges): 42 s on 16 vCPUs (Intel Xeon).", "Together these used 29 vCPU-minutes.", "Of these, the runs added for a study of the band edges with spin–orbit coupling used 11 vCPU-minutes."]}}